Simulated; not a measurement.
{"formula": "CaNi2O3(O2)", "space_group": "Pmmn", "property": "relaxed structure and formation energy", "method": {"name": "r²SCAN+U (U = 2.4 eV on Ni)", "program": "dft", "known_error": "On oxides and halides with a U in our tests, it missed measured formation enthalpies by 0.03 eV per atom and volumes by 1% on average. Its competing phases and elements may have used any of our builds. Put on one zero, their energies agreed within 0.13 meV per atom in nine of ten, but about one magnetic run in fifty ended in another state."}, "notes": ["A learned potential took the relaxation's first steps, and DFT finished it. No distortion of lower symmetry was looked for, except any that an order of spins or orbitals brings, so the crystal may be unstable against one.", "The hull is built from a list of measured and predicted phases of these elements, in the same method. Most of those were relaxed by a learned potential and then loosely by DFT, which in a few left the potential's cell as it was.", "The energies of the metals with a U, and of O₂, F₂ and Cl₂, each have a shift that is fitted to measured formation enthalpies.", "A label such as O1 counts that element's sites, in the structure's order.", "The formation energy is relative to fcc Ca, Ni's fitted energy and O₂'s fitted energy.", "Our list of phases has no other structure of this formula, so none was compared.", "Its gap is called direct or indirect in the zone of the magnetic cell, which is twice as large as the crystal's primitive cell and folds its bands.", "In our tests on oxides, the gap in r²SCAN with a U missed measured ones by 0.5 eV on average, and was about as often too wide as too narrow.", "r²SCAN+U can choose the wrong magnetic order, or give one to a crystal that really has none."], "caution": "Some of these results are doubtful; see the notes after them.", "values": {"formation_energy_eV_per_atom": -1.348, "energy_above_hull_meV_per_atom": 124, "band_gap_eV": 0.39, "gap_is_direct": true, "least_direct_gap_eV": 0.39, "density_g_per_cm3": 3.84, "volume_Å3_per_atom": 12.85, "magnetic_order": "antiferromagnetic", "kind_of_order_is_decided_in_this_method": true, "net_moment_μB_per_formula_unit": 0.0, "dimensions_of_bonding": 3, "is_polar": false, "nearest_neighbours_Å": {"O–O": 1.47, "Ni–O": 1.81, "Ca–O": 2.3}, "neighbours": {"Ca": "8 O (2 at 2.30, 4 at 2.37 and 2 at 2.64 Å)", "Ni": "5 O at 1.81 to 1.95 Å", "O1": "2 Ni at 1.81 Å (119° apart) and 2 Ca at 2.30 Å", "O2": "3 Ni (1 at 1.86 and 2 at 1.91 Å) and 1 Ca at 2.64 Å", "O3": "1 O at 1.47 Å, 1 Ni at 1.95 Å (O–O–Ni 115°) and 2 Ca at 2.37 Å"}, "shortest_distances_of_other_pairs_Å": {"Ni–Ni": 2.77, "Ca–Ni": 3.34, "Ca–Ca": 3.63}, "lowest_mixture_of_other_formulas": [{"formula": "Ni7O8", "space_group": "Fm-3m", "share_of_atoms": 0.536, "formation_energy_eV_per_atom": -1.166, "structure_is_from": "our own calculations"}, {"formula": "CaO2", "space_group": "C2/c", "share_of_atoms": 0.375, "formation_energy_eV_per_atom": -2.259, "structure_is_from": "OQMD"}, {"formula": "O2", "share_of_atoms": 0.089}], "energy_above_that_mixture_meV_per_atom": 124}, "structure": {"origin_choice": 2, "cell": {"a": 3.633, "b": 10.413, "c": 5.433}, "sites": [["Ca", "2a", 0.25, 0.25, 0.0584], ["Ni", "4e", 0.25, 0.6002, 0.5134], ["O", "2b", 0.25, 0.75, 0.6811], ["O", "4e", 0.25, 0.068, 0.3955], ["O", "4e", 0.25, 0.6792, 0.1881]], "relaxed_in": "r²SCAN+U (U = 2.4 eV on Ni)", "before_relaxation": {"source": "a calculated one from the Alexandria database", "space_group": "Pmmn", "origin_choice": 2, "cell": {"a": 3.68, "b": 10.671, "c": 5.532}, "sites": [["Ca", "2a", 0.25, 0.25, 0.0763], ["Ni", "4e", 0.25, 0.601, 0.5059], ["O", "2b", 0.25, 0.75, 0.6759], ["O", "4e", 0.25, 0.0681, 0.4001], ["O", "4e", 0.25, 0.6812, 0.1813]]}}, "notes_on_the_results": {"notes": ["Through its 8 O, Ca shares faces with 2 Ca, edges with 4 Ni, and corners with 6 Ni. Through its 5 O, Ni shares edges with 2 Ca and 2 Ni, and corners with 3 Ca and 3 Ni (Ni–O–Ni 119 to 144°).", "Occupations of the d shells' natural orbitals, out of 1 for each spin, with U = 2.4 eV on Ni: Ni, majority 1.00, 0.99 × 3, 0.61 and minority 1.00, 0.98 × 2, 0.37, 0.23.", "The electrons with a U may settle in several states, and this is the lowest that a search found in this cell."]}, "run_times": {"relaxation_and_ground_state": ["The learned potential PET-OMat, first guess at the structure, which DFT may not use (16 atoms): 11 s on 4 vCPUs (Intel Xeon).", "r²SCAN+U single point, 15 runs: from 11 s (32 atoms, 12 k-points, spin-polarised, light settings) to 76 s (16 atoms, 80 k-points, spin-polarised, light settings) on 4 vCPUs, summing to 5.4 min.", "r²SCAN+U single point, 22 runs (spin-polarised): from 9 s (16 atoms, 96 k-points, light settings) to 57 s (32 atoms, 240 k-points) on 16 vCPUs (AMD EPYC), summing to 7.4 min.", "r²SCAN+U search for the lowest filling of the orbitals, 3 runs (spin-polarised, light settings): from 19 s (32 atoms, 9 k-points) to 49 s (16 atoms, 18 k-points) on 4 vCPUs (AMD EPYC), summing to 1.8 min.", "r²SCAN+U relaxation, 4 runs (spin-polarised): from 23 s (32 atoms, 48 k-points, 5 steps) to 29 s (16 atoms, 180 k-points, 7 steps) on 16 vCPUs (AMD EPYC), summing to 1.7 min.", "r²SCAN+U single point with band energies, 2 runs (32 atoms, 240 k-points, spin-polarised): 41 s (bands at 5 k-points) and 77 s (bands at 103 k-points) on 16 vCPUs (AMD EPYC).", "Together these used 3.5 vCPU-hours."]}}